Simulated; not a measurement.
{"formula": "Eu2TeF2", "space_group": "I4/mmm", "property": "band gap", "method": {"name": "HSE06, without phonons or spin–orbit coupling", "program": "our DFT code", "known_error": "In our tests on three rock-salt chalcogenides of divalent europium, HSE06's gap was 1 to 1.5 eV narrower than the measured one, and we have no test on its other compounds."}, "notes": ["The least direct gap is taken within one spin.", "With divalent europium this gap depends on the code: VASP's is usually about 0.3 eV narrower than our DFT code's.", "Spin–orbit coupling, which is left out, may narrow this gap.", "In our tests on 257 tellurides, it took 0.2 eV off the gap in the median, and up to 0.6.", "HSE06 with spin–orbit coupling isn't set up here for magnets.", "Coordinates of k are in the reciprocal axes of the conventional cell.", "The remaining notes are on the crystal's structure and ground state.", "r²SCAN can make the volume of a compound of divalent Eu 5% too small.", "r²SCAN puts europium's filled 4f states too high, so the real gap may be much wider than r²SCAN's.", "The ground state's two gaps alone don't show whether spin–orbit coupling has inverted the bands.", "r²SCAN can choose the wrong magnetic order, or give one to a crystal that really has none."], "caution": "The crystal's structure or ground state is in some doubt; see the notes after the results.", "values": {"band_gap_eV": 2.21, "gap_type": "indirect", "valence_top_at": "zone-boundary point k = (0.5, 0, 0.5)", "conduction_bottom_at": "zone-boundary point k = (0, 0, 1)", "least_direct_gap_eV": 2.35, "least_direct_gap_at": "zone-boundary point k = (0, 0, 1)", "band_gap_with_spin_orbit_eV": null}, "structure": {"cell": {"a": 4.115, "c": 13.064}, "sites": [["Eu", "4e", 0, 0, 0.3572], ["Te", "2a", 0, 0, 0], ["F", "4d", 0, 0.5, 0.25]], "relaxed_in": "r²SCAN", "starting_structure": "a calculated one, made by putting other elements into a structure from the Materials Project or the Crystallography Open Database and relaxing it with the learned potential PET-OMat"}, "ground_state": {"method": "r²SCAN", "program": "our DFT code", "energy_above_hull_meV_per_atom": 3, "band_gap_eV": 0.5, "band_gap_with_spin_orbit_eV": 0.24, "magnetic_order": "ferromagnetic", "kind_of_order_is_decided_in_this_method": false}, "notes_on_the_results": {"notes": ["Both edges belong to the majority spin.", "The remaining notes are on the crystal's structure and ground state.", "The magnetic order is undecided, since the lowest states are too close to rank with confidence.", "The gap depends on the order: in r²SCAN and on the same k-points, another state, with opposed spins and no net moment, has a gap that is 0.19 eV wider."]}, "run_times": {"this_property": ["Our DFT code, HSE06 single point with band energies (5 atoms, 75 k-points, bands at 6 k-points, spin-polarised): 17 s on 16 vCPUs (Intel Xeon)."]}}